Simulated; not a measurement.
{"formula": "Co2VGa", "space_group": "Fm-3m", "property": "plasma frequency and Fermi velocity", "method": {"name": "r²SCAN", "program": "The DFT code and BoltzTraP2 26.3.1", "known_error": "In our tests on 28 metals, its plasma frequencies missed the measured ones by 13% in the median and were mostly too high, most of all in the magnets Fe and FeSn, at 1.7 and 2.6 times the measured."}, "notes": ["BoltzTraP2 interpolated the bands from 145 irreducible k-points. The sums over the Fermi surface are at 300 K, without spin–orbit coupling. The plasma frequency is Drude's, unscreened. All electrons are taken to have one mean free path λ, which isn't calculated. Correlations that make electrons heavier are left out.", "These are the figures of the magnetic order that is given, and can change much with that order.", "The remaining notes are on the crystal's structure and ground state.", "r²SCAN can give a metal moments that are too large, or that the real one lacks, and can choose the wrong order."], "structure": {"cell": {"a": 5.718}, "sites": [["Co", "8c", 0.25, 0.25, 0.25], ["V", "4a", 0, 0, 0], ["Ga", "4b", 0.5, 0.5, 0.5]], "relaxed_in": "r²SCAN", "starting_structure": "a measured one from the Crystallography Open Database"}, "values": {"plasma_frequency_eV": 2.81, "rms_fermi_velocity_1e5_m_per_s": 3.59, "resistivity_times_mean_free_path_1e-16_ohm_m2": 22.6, "spin_polarisation_of_current_percent": 100}, "ground_state": {"method": "r²SCAN", "program": "dft", "energy_above_hull_meV_per_atom": 0, "magnetic_order": "ferromagnetic"}, "notes_on_the_results": {"notes": ["The mean plasma frequency is 2.81 eV for the majority spin and 0.01 eV for the minority spin, which add in squares. In these sums the two spins have 0.27 and 0.00 states per eV and atom. With one relaxation time, the current's spin polarisation is 100%, in favour of the majority spin."]}, "run_times": {"this_property": ["r²SCAN single point with band energies, 3 runs (4 atoms, 17×17×17 k-mesh, spin-polarised): from 24 s (bands at 72 k-points) to 43 s (bands at 320 k-points) on 4 vCPUs, summing to 91 s.", "BoltzTraP2, band interpolation and Boltzmann transport, 2 runs (4 atoms, 8 bands): 4 s (72 irreducible k-points) and 5 s (145 irreducible k-points) on 4 vCPUs (AMD EPYC).", "Together these used 6.7 vCPU-minutes."]}}